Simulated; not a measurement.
{"formula": "CaMg5P4", "space_group": "P-3m1", "property": "elastic stiffness", "method": {"name": "r²SCAN, from the stresses under strains of about 1% with the atoms relaxed, at 0 K", "program": "dft", "known_error": "In our tests of r²SCAN on semiconductors and insulators without moments, the bulk modulus was typically 6% from the measured one (167 crystals), and the shear modulus 4%, mostly too high (57)."}, "notes": ["The constants are the independent ones, in Voigt's notation, with x along a and y in the plane of a and b.", "The first three moduli are a polycrystal's, as Hill's means of Reuss's and Voigt's bounds, and they give the sound speeds and the Debye temperature. The hydrostatic bulk modulus is a single crystal's, in the limit of zero pressure. The minimum conductivity is Cahill's estimate of what vibrations alone would carry in the same solid fully disordered, at high temperature, and isn't the crystal's.", "An elastically stable crystal can still have unstable vibrations.", "The remaining notes are on the crystal's structure and ground state.", "The gap in r²SCAN is typically 20 to 30% too narrow, by our tests."], "structure": {"cell": {"a": 4.188, "c": 13.488}, "sites": [["Ca", "1a", 0, 0, 0], ["Mg", "1b", 0, 0, 0.5], ["Mg", "2d", "1/3", "2/3", 0.1894], ["Mg", "2d", "1/3", "2/3", 0.6709], ["P", "2d", "1/3", "2/3", 0.3864], ["P", "2d", "1/3", "2/3", 0.8684]], "relaxed_in": "r²SCAN", "starting_structure": "a calculated one, made by putting other elements into a structure from the Materials Project or the Crystallography Open Database and relaxing it with the learned potential PET-OMat"}, "values": {"bulk_modulus_GPa": 63.5, "shear_modulus_GPa": 36.6, "young_modulus_GPa": 92.0, "poisson_ratio": 0.26, "elastically_stable": true, "elastic_constants_GPa": {"C11": 123, "C12": 51.0, "C13": 29.9, "C33": 109, "C44": 38.5, "C14": -13.2}, "density_g_per_cm3": 2.31, "hydrostatic_bulk_modulus_GPa": 63.0, "bulk_modulus_bounds_GPa": [63.0, 64.0], "shear_modulus_bounds_GPa": [34.3, 38.8], "universal_anisotropy_index": 0.66, "bulk_over_shear_modulus": 1.74, "young_moduli_along_x_y_z_GPa": [89.5, 89.5, 98.6], "linear_compressibilities_along_x_y_z_per_TPa": [4.62, 4.62, 6.65], "longitudinal_sound_speed_km_per_s": 6.96, "transverse_sound_speed_km_per_s": 3.97, "mean_sound_speed_km_per_s": 4.42, "debye_temperature_K": 481, "minimum_lattice_thermal_conductivity_W_per_m_K": 1.1}, "ground_state": {"method": "r²SCAN", "program": "dft", "energy_above_hull_meV_per_atom": 21, "magnetic_order": "none"}, "run_times": {"this_property": ["r²SCAN relaxation in a fixed cell for the elastic constants, 4 runs (10 atoms, 144 k-points, 4 steps): 10 to 12 s each on 16 vCPUs (AMD EPYC), summing to 45 s.", "r²SCAN relaxation in a fixed cell for the elastic constants (10 atoms, 144 k-points, 1 step): 5 s on 4 vCPUs (Intel Xeon 6975P-C).", "Together these used 12 vCPU-minutes."]}}